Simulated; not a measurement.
{"formula": "Sr2Ni4InSn3", "space_group": "P-4m2", "property": "plasma frequency and Fermi velocity", "method": {"name": "r²SCAN", "program": "The DFT code and BoltzTraP2 26.3.1", "known_error": "In our tests on 28 metals, its plasma frequencies missed the measured ones by 13% in the median and were mostly too high, most of all in the magnets Fe and FeSn, at 1.7 and 2.6 times the measured."}, "notes": ["BoltzTraP2 interpolated the bands from 654 irreducible k-points. The sums over the Fermi surface are at 300 K, without spin–orbit coupling. The plasma frequency is Drude's, unscreened. All electrons are taken to have one mean free path λ, which isn't calculated. Correlations that make electrons heavier are left out."], "values": {"plasma_frequency_eV": 4.22, "rms_fermi_velocity_1e5_m_per_s": 4.73, "resistivity_times_mean_free_path_1e-16_ohm_m2": 13.5, "lowest_plasma_frequency_eV": 3.38, "highest_plasma_frequency_eV": 4.59, "resistivity_times_mean_free_path_along_best_axis_1e-16_ohm_m2": 11.1, "resistivity_times_mean_free_path_along_worst_axis_1e-16_ohm_m2": 24.0}, "structure": {"cell": {"a": 4.499, "c": 10.256}, "sites": [["Sr", "2g", 0, 0.5, 0.2411], ["Ni", "1a", 0, 0, 0], ["Ni", "1b", 0.5, 0.5, 0], ["Ni", "2g", 0, 0.5, 0.6303], ["In", "1c", 0.5, 0.5, 0.5], ["Sn", "1d", 0, 0, 0.5], ["Sn", "2g", 0, 0.5, 0.8812]], "relaxed_in": "r²SCAN", "starting_structure": "a calculated one from the Alexandria database"}, "ground_state": {"method": "r²SCAN", "program": "dft", "energy_above_hull_meV_per_atom": 36, "magnetic_order": "none"}, "notes_on_the_results": {"notes": ["The plasma frequency is 4.59 eV in the ab plane and 3.38 along c, with a root mean square of 4.22. On their own k-mesh, these sums have 0.63 states per eV and atom at the Fermi level.", "The resistivity times λ is 11.1 × 10⁻¹⁶ Ω m² in the ab plane and 24.0 along c, with a harmonic mean of 13.5."]}, "run_times": {"this_property": ["r²SCAN single point with band energies (10 atoms, 216 k-points, bands at 50 k-points): 39 s on 4 vCPUs (AMD EPYC).", "r²SCAN single point with band energies, 6 runs (10 atoms, 216 k-points): from 15 s (bands at 105 k-points) to 42 s (bands at 320 k-points) on 16 vCPUs (AMD EPYC), summing to 3.3 min.", "BoltzTraP2, band interpolation and Boltzmann transport, 4 runs (10 atoms, 8 bands): from 4 s (50 irreducible k-points) to 11 s (654 irreducible k-points) on 4 vCPUs (AMD EPYC), summing to 28 s.", "Together these used 57 vCPU-minutes."]}}